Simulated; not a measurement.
{"material": "amorphous SiO₂/largely crystalline HfO₂ with an oxide layer of 50% Ag and 50% Sr, at 10.9×10¹⁴ cations/cm²", "family": "thinner and thicker dipole layers between amorphous silica and largely crystalline hafnia", "design": {"dopant": "Ag", "codopant": "Sr", "share": 50, "cations": 12}, "added_cations_1e14_per_cm2": {"Ag": 5.44, "Sr": 5.44}, "method": "Learned potentials made this structure. NEP89 quenched the two films, and PET-MAD relaxed them, and then, with every mass set to 25 u, melted the middle of the stack at 5000 K, held it at 3200 K for 4.5 ps, cooled it to 1400 K in 9 ps and then to 100 K, and relaxed it. r²SCAN at 500 eV (PAW, Γ point, dipole correction) then relaxed it for up to 12 steps, towards 0.12 eV/Å. Atoms tagged 0 stayed where the potentials put them, and those tagged 2 moved as one body. The undoped stacks' and crystalline oxides' values were calculated beforehand in the DFT code, with the same PAW files. A threshold shift is the vacuum step of a blank, which is the same stack with a layer of HfO₂, less this stack's. The blank's layer has as many cations as this one. What HSE06 adds to the blank is taken from a blank with eight. No cell was tested for whether bonds still join the silica to the hafnia.", "check_against_measurements": "At this dose the method failed its check. With La, Al and Y, mean shifts from the blank were 0.37 V off, where predicting no shift gives 0.29, though the three came out in the measured order. From the stack with no layer, which wasn't the check's zero, they were 0.20 V off. The measured values were interpolated or scaled from other doses, and the other elements and quantities are unchecked at this one. No measured shift was compared for Ag. Measured with Sr alone, in other stacks: the most negative of five caps of unknown dose (Kirsch et al., Applied Physics Letters, 2008), whose shifts were 0.25 to 0.6 V in size (Sivasubramani et al., VLSI Symposium 2007).", "limits": "There is no silicon channel, gate metal or fixed charge, and the layer was put at the interface by hand. The potentials have no explicit long-range electrostatics. PET-MAD's energies favour large dipoles more than r²SCAN's do, so it probably exaggerates differences between layers. The slab's free faces can set its gap. The melt's height is fixed by an assumed volume for each oxide, which the added thickness mostly repeats.", "note": "This is one small glass. Its step scatters from glass to glass by 0.6 to 1.2 V, depending on the layer, so only the mean of many is a prediction. A state's shares are as the DFT code divides it among the atoms, and another division would give other shares.", "zero_of_the_shifts": "The blank only adds HfO₂ to HfO₂, which should shift nothing, yet its vacuum step lies 0.41 ± 0.05 V from that of the stack with no layer, for an unknown cause. So the zero of these shifts is unsure by about that much, and those from the blank were mostly more negative than the measured ones.", "threshold_shift_of_all_cells_V": {"mean": -1.502, "standard_error": 0.084, "cells": 121, "mean_from_the_stack_with_no_layer": -1.075}, "r2SCAN": {"vacuum_step_hafnia_less_silica_eV": -0.22, "slab_gap_eV": 2.566, "highest_filled_state_shares": {"O": 0.5, "Si": 0.02, "Hf": 0.0, "Ag": 0.47, "Sr": 0.01}, "lowest_empty_state_shares": {"O": 0.41, "Si": 0.02, "Hf": 0.05, "Ag": 0.47, "Sr": 0.05}, "threshold_shift_V": 0.126, "largest_force_left_eV_per_angstrom": 0.095, "dopants": {"Ag": {"effective_coordination_number": 2.01, "oxygen_bond_angstrom": 2.115, "share_of_its_oxygens_on_Si": 0.56, "share_of_its_oxygens_on_Hf": 0.44}, "Sr": {"effective_coordination_number": 5.01, "oxygen_bond_angstrom": 2.527, "share_of_its_oxygens_on_Si": 0.5, "share_of_its_oxygens_on_Hf": 0.54}}, "Si_O_Si_bridges": 43, "oxygens_on_one_Si": 10, "O_O_bonds": 0}, "HSE06_on_that_structure": {"vacuum_step_hafnia_less_silica_eV": -0.286, "slab_gap_eV": 3.624}, "structure_from_the_learned_potentials": {"cell_angstrom": [10.5, 10.5, 30.0], "elements": "O O O O Si O O Si O O O Si O O Si O O Si O O O O O O O O O O Si O Si O Si O O Si O Si O O O O Si O Si O O Si O O Si Si Si O O Si O O O O O Si Si O Si Si O Si Si Si O O O O O O O O O O O Hf Hf O Hf Hf O O O O O O O O O O O O O Hf O Hf O Hf O O O Hf O O O O Hf O O O O O Hf O Hf O Hf Hf Hf Hf Hf Hf Hf Hf O O O Hf Hf O O Hf O O O Hf O Hf O Ag O O Ag Sr Sr Ag O O Ag Ag Sr O Sr Sr O O Ag O Sr", "tags": "101111010100111100110011010010011000100010010101010101110000000101001001112111112221212111222121222222121211122211112212112111112122122222221112111111111111111111111", "positions_angstrom": [[0.958, 1.939, 9.816], [8.316, 8.392, 5.434], [5.622, 4.622, 15.912], [0.789, 10.145, 12.234], [1.889, 3.347, 12.557], [0.021, 7.984, 10.941], [6.318, 6.711, 5.256], [3.992, 3.601, 10.448], [1.421, 1.264, 5.51], [6.408, 1.156, 10.129], [6.534, 1.057, 5.935], [5.37, 5.598, 5.947], [2.664, 2.213, 13.379], [4.224, 5.024, 9.576], [7.046, 8.823, 11.215], [0.291, 2.779, 12.135], [9.181, 1.003, 5.576], [1.27, 0.757, 8.807], [5.014, 3.656, 11.655], [9.0, 1.268, 10.778], [0.269, 9.429, 5.71], [5.67, 9.144, 5.742], [7.859, 7.593, 11.896], [3.673, 7.551, 9.125], [2.613, 5.385, 7.551], [5.494, 8.218, 10.981], [7.86, 4.992, 8.112], [8.038, 2.604, 7.292], [5.982, 5.862, 14.846], [3.978, 0.631, 5.71], [2.709, 4.539, 6.166], [9.784, 6.119, 12.702], [3.979, 8.602, 10.345], [3.137, 3.019, 6.464], [5.168, 0.045, 8.008], [8.206, 8.943, 8.335], [1.304, 9.84, 9.591], [0.126, 0.5, 6.093], [1.202, 4.577, 5.574], [2.591, 0.856, 7.88], [8.981, 6.138, 10.076], [9.595, 8.329, 7.756], [6.825, 8.054, 6.017], [4.1, 10.204, 10.195], [2.78, 1.459, 6.379], [4.201, 2.293, 9.467], [8.992, 4.563, 5.772], [9.36, 6.97, 11.433], [10.44, 6.802, 5.782], [2.487, 3.705, 11.052], [10.389, 5.257, 6.255], [1.133, 9.176, 11.076], [3.793, 6.082, 8.391], [7.344, 2.312, 12.513], [9.496, 3.67, 9.914], [7.469, 1.202, 11.4], [3.939, 5.173, 5.279], [8.042, 10.459, 7.769], [7.034, 8.044, 7.646], [0.086, 0.824, 7.706], [4.993, 6.322, 7.348], [9.786, 8.22, 6.141], [7.77, 4.099, 6.762], [7.914, 9.017, 9.879], [9.235, 4.966, 8.981], [4.98, 0.857, 9.425], [6.305, 4.276, 6.104], [5.329, 0.082, 6.385], [10.167, 2.39, 10.663], [7.97, 1.132, 6.657], [10.423, 5.112, 7.889], [2.66, 8.372, 11.317], [4.652, 3.692, 21.046], [10.128, 3.428, 20.904], [5.793, 7.034, 24.69], [9.93, 7.152, 21.085], [8.108, 3.699, 17.365], [7.946, 5.252, 19.428], [7.183, 3.409, 20.829], [6.437, 1.19, 15.658], [8.556, 1.782, 22.928], [1.836, 8.779, 24.316], [4.422, 0.031, 23.217], [1.477, 8.9, 14.965], [9.67, 3.532, 23.217], [6.126, 5.262, 20.65], [5.834, 5.277, 22.734], [2.446, 5.883, 18.278], [4.775, 8.923, 18.979], [4.648, 6.961, 20.977], [8.235, 7.028, 24.742], [2.983, 0.03, 24.741], [3.307, 5.281, 22.929], [6.638, 6.907, 15.945], [0.542, 7.032, 24.688], [2.237, 2.039, 19.629], [5.793, 3.53, 24.692], [0.586, 8.778, 22.731], [2.984, 3.53, 24.744], [1.835, 5.28, 24.316], [8.235, 0.03, 24.741], [7.088, 8.779, 24.318], [8.829, 6.592, 17.538], [1.836, 1.778, 24.317], [5.541, 5.819, 18.718], [0.584, 5.281, 22.73], [9.833, 10.475, 21.058], [0.839, 8.696, 20.634], [2.267, 9.021, 18.918], [3.306, 1.782, 22.928], [8.558, 8.78, 22.927], [8.555, 5.281, 22.926], [6.053, 8.814, 20.606], [9.921, 1.642, 18.994], [4.797, 1.437, 18.947], [2.102, 7.137, 20.654], [8.234, 3.532, 24.744], [5.834, 1.772, 22.734], [3.325, 0.277, 19.566], [0.583, 1.771, 22.732], [7.114, 5.467, 17.417], [7.407, 8.731, 19.001], [7.086, 1.778, 24.318], [3.503, 7.31, 19.279], [8.637, 10.463, 19.261], [5.936, 1.768, 20.51], [0.625, 1.574, 20.636], [8.694, 7.229, 19.53], [4.421, 3.531, 23.221], [8.628, 3.283, 19.439], [2.984, 7.03, 24.742], [5.834, 8.778, 22.734], [8.479, 10.444, 17.221], [9.672, 0.031, 23.215], [7.087, 5.28, 24.319], [3.306, 8.78, 22.927], [0.543, 3.532, 24.686], [4.422, 7.032, 23.218], [5.794, 0.031, 24.69], [0.543, 0.03, 24.688], [4.604, 0.032, 21.117], [8.073, 1.738, 16.491], [7.129, 0.038, 20.747], [9.672, 7.031, 23.215], [7.136, 10.188, 12.045], [0.262, 7.45, 14.068], [7.424, 1.726, 18.945], [1.883, 10.428, 20.998], [1.683, 8.894, 16.963], [2.031, 4.68, 20.682], [5.961, 5.781, 11.749], [0.454, 6.292, 17.565], [1.629, 4.668, 13.413], [7.161, 7.104, 20.921], [3.163, 7.657, 14.649], [2.198, 6.388, 12.322], [0.853, 0.729, 14.225], [4.8, 6.524, 13.968], [6.374, 9.332, 16.794], [9.088, 3.904, 13.608], [10.006, 8.815, 19.09], [9.422, 2.046, 15.141], [3.756, 5.088, 16.849], [6.984, 5.128, 13.813], [5.312, 2.611, 13.91]]}, "structure_after_r2SCAN": {"cell_angstrom": [10.5, 10.5, 30.0], "elements": "O O O O Si O O Si O O O Si O O Si O O Si O O O O O O O O O O Si O Si O Si O O Si O Si O O O O Si O Si O O Si O O Si Si Si O O Si O O O O O Si Si O Si Si O Si Si Si O O O O O O O O O O O Hf Hf O Hf Hf O O O O O O O O O O O O O Hf O Hf O Hf O O O Hf O O O O Hf O O O O O Hf O Hf O Hf Hf Hf Hf Hf Hf Hf Hf O O O Hf Hf O O Hf O O O Hf O Hf O Ag O O Ag Sr Sr Ag O O Ag Ag Sr O Sr Sr O O Ag O Sr", "tags": "101111010100111100110011010010011000100010010101010101110000000101001001112111112221212111222121222222121211122211112212112111112122122222221112111111111111111111111", "positions_angstrom": [[0.95, 1.941, 9.805], [8.316, 8.392, 5.434], [5.568, 4.561, 15.714], [0.809, 10.196, 12.171], [1.892, 3.308, 12.536], [0.069, 7.963, 10.951], [6.318, 6.711, 5.256], [3.991, 3.588, 10.432], [1.421, 1.264, 5.51], [6.423, 1.147, 10.121], [6.534, 1.057, 5.935], [5.37, 5.598, 5.947], [2.658, 2.155, 13.336], [4.226, 5.007, 9.554], [7.077, 8.814, 11.229], [0.29, 2.787, 12.119], [9.181, 1.003, 5.576], [1.27, 0.757, 8.807], [5.024, 3.642, 11.624], [9.0, 1.26, 10.757], [0.269, 9.429, 5.71], [5.67, 9.144, 5.742], [7.924, 7.611, 11.914], [3.685, 7.547, 9.128], [2.613, 5.385, 7.551], [5.534, 8.191, 10.972], [7.86, 4.992, 8.112], [8.038, 2.604, 7.292], [6.001, 5.825, 14.704], [3.978, 0.631, 5.71], [2.709, 4.539, 6.166], [9.813, 6.031, 12.646], [4.012, 8.589, 10.356], [3.137, 3.019, 6.464], [5.168, 0.045, 8.008], [8.206, 8.943, 8.335], [1.319, 9.826, 9.563], [0.126, 0.5, 6.093], [1.202, 4.577, 5.574], [2.591, 0.856, 7.88], [8.981, 6.156, 10.057], [9.595, 8.329, 7.756], [6.825, 8.054, 6.017], [4.135, 10.193, 10.211], [2.78, 1.459, 6.379], [4.21, 2.28, 9.45], [8.992, 4.563, 5.772], [9.399, 6.954, 11.429], [10.44, 6.802, 5.782], [2.489, 3.675, 11.028], [10.389, 5.257, 6.255], [1.165, 9.179, 11.062], [3.793, 6.082, 8.391], [7.355, 2.325, 12.491], [9.486, 3.67, 9.911], [7.48, 1.2, 11.397], [3.939, 5.173, 5.279], [8.042, 10.459, 7.769], [7.034, 8.044, 7.646], [0.086, 0.824, 7.706], [4.993, 6.322, 7.348], [9.786, 8.22, 6.141], [7.77, 4.099, 6.762], [7.926, 9.008, 9.879], [9.235, 4.966, 8.981], [4.994, 0.851, 9.428], [6.305, 4.276, 6.104], [5.329, 0.082, 6.385], [10.16, 2.386, 10.662], [7.97, 1.132, 6.657], [10.423, 5.112, 7.889], [2.68, 8.375, 11.304], [4.695, 3.549, 20.874], [10.16, 3.294, 20.73], [5.843, 6.897, 24.532], [9.98, 6.997, 20.908], [8.075, 3.595, 17.18], [7.935, 5.119, 19.257], [7.229, 3.269, 20.676], [6.402, 1.115, 15.535], [8.605, 1.645, 22.77], [1.885, 8.642, 24.158], [4.472, -0.106, 23.059], [1.552, 8.814, 14.821], [9.719, 3.396, 23.059], [6.155, 5.124, 20.505], [5.884, 5.14, 22.576], [2.433, 5.739, 18.146], [4.79, 8.777, 18.839], [4.698, 6.836, 20.832], [8.285, 6.892, 24.584], [3.033, -0.107, 24.583], [3.356, 5.144, 22.771], [6.613, 6.836, 15.85], [0.592, 6.895, 24.53], [2.252, 1.889, 19.45], [5.843, 3.393, 24.534], [0.635, 8.642, 22.573], [3.033, 3.393, 24.586], [1.885, 5.143, 24.158], [8.284, -0.107, 24.583], [7.137, 8.642, 24.16], [8.854, 6.435, 17.377], [1.886, 1.641, 24.159], [5.52, 5.693, 18.579], [0.634, 5.144, 22.572], [9.862, 10.336, 20.89], [0.868, 8.549, 20.472], [2.29, 8.865, 18.77], [3.356, 1.644, 22.77], [8.607, 8.642, 22.769], [8.605, 5.144, 22.768], [6.085, 8.666, 20.456], [9.938, 1.507, 18.819], [4.828, 1.27, 18.772], [2.153, 7.008, 20.51], [8.284, 3.395, 24.586], [5.883, 1.635, 22.576], [3.349, 0.127, 19.417], [0.633, 1.634, 22.574], [7.099, 5.358, 17.276], [7.422, 8.576, 18.846], [7.136, 1.641, 24.16], [3.545, 7.146, 19.133], [8.657, 10.316, 19.1], [5.96, 1.638, 20.34], [0.646, 1.429, 20.464], [8.72, 7.091, 19.376], [4.47, 3.394, 23.063], [8.652, 3.166, 19.279], [3.033, 6.893, 24.584], [5.884, 8.641, 22.576], [8.434, 10.294, 17.069], [9.722, -0.106, 23.057], [7.136, 5.143, 24.161], [3.356, 8.643, 22.769], [0.593, 3.395, 24.528], [4.471, 6.895, 23.06], [5.843, -0.106, 24.532], [0.592, -0.106, 24.53], [4.643, -0.089, 20.958], [8.038, 1.61, 16.398], [7.156, -0.096, 20.565], [9.722, 6.894, 23.057], [7.153, 10.187, 12.047], [0.316, 7.294, 14.071], [7.452, 1.614, 18.761], [1.909, 10.289, 20.839], [1.784, 8.727, 16.806], [2.027, 4.544, 20.529], [6.138, 5.683, 11.621], [0.456, 6.142, 17.448], [1.679, 4.635, 13.398], [7.209, 6.964, 20.78], [3.266, 7.624, 14.484], [2.221, 6.326, 12.23], [0.872, 0.65, 14.246], [4.886, 6.513, 13.758], [6.306, 9.236, 16.678], [9.127, 3.856, 13.675], [10.027, 8.676, 18.927], [9.428, 1.918, 15.079], [3.708, 5.038, 16.646], [7.059, 5.105, 13.727], [5.276, 2.584, 13.883]]}, "run_times": ["melt and quench of 2 cells with the learned potential PET-MAD, 64 runs (165 atoms): 2,866 to 7,043 s each on 4 vCPUs (AMD EPYC, Intel Xeon).", "r²SCAN relaxation, 124 runs (165 atoms): 115 to 1,288 s each on 16 vCPUs (AMD EPYC, Intel Xeon).", "HSE06 single point, 4 runs (165 atoms): 513 to 999 s each on 16 vCPUs (AMD EPYC, Intel Xeon)."]}